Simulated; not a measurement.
{"formula": "MgGaON", "space_group": "Pca2_1", "property": "relaxed structure and formation energy", "method": {"name": "r²SCAN", "program": "dft", "known_error": "On compounds other than oxides and halides in our tests, it missed measured formation enthalpies by 0.06 eV per atom and volumes by 1.6% on average. Its competing phases and elements may have used one too. Put on one zero, their energies agreed within 0.13 meV per atom in nine of ten, but about one magnetic run in fifty ended in another state."}, "notes": ["A learned potential took the relaxation's first steps, and DFT finished it. No distortion of lower symmetry was looked for, except any that an order of spins or orbitals brings, so the crystal may be unstable against one.", "The hull is built from a list of measured and predicted phases of these elements, in the same method. Most of those were relaxed by a learned potential and then loosely by DFT, which in a few left the potential's cell as it was.", "The formation energy is relative to hcp Mg, α-Ga, O₂ molecules and N₂ molecules.", "Our list of phases has no other structure of this formula, so none was compared.", "The gap in r²SCAN is typically 20 to 30% too narrow, by our tests."], "values": {"formation_energy_eV_per_atom": -1.683, "energy_above_hull_meV_per_atom": 131, "cohesive_energy_eV_per_atom": 4.73, "band_gap_eV": 2.64, "gap_is_direct": false, "least_direct_gap_eV": 2.65, "density_g_per_cm3": 4.39, "volume_Å3_per_atom": 11.72, "magnetic_order": "none", "dimensions_of_bonding": 3, "is_polar": true, "nearest_neighbours_Å": {"Ga–N": 1.92, "Ga–O": 1.96, "Mg–O": 1.99}, "neighbours": {"Mg": "3 O (2 at 1.99 and 1 at 2.01 Å) and 1 N at 2.04 Å [MgO₃N tetrahedron]", "Ga": "3 N (2 at 1.92 and 1 at 1.93 Å) and 1 O at 1.96 Å [GaN₃O tetrahedron, angles 106 to 112°]", "O": "1 Ga at 1.96 Å and 3 Mg (2 at 1.99 and 1 at 2.01 Å)", "N": "3 Ga (2 at 1.92 and 1 at 1.93 Å) and 1 Mg at 2.04 Å"}, "shortest_distances_of_other_pairs_Å": {"Mg–Ga": 3.13, "Ga–Ga": 3.14, "Mg–Mg": 3.18}, "lowest_mixture_of_other_formulas": [{"formula": "GaN", "space_group": "P6_3mc", "share_of_atoms": 0.5, "formation_energy_eV_per_atom": -0.653, "structure_is_from": "the Materials Project"}, {"formula": "MgO", "space_group": "Fm-3m", "share_of_atoms": 0.5, "formation_energy_eV_per_atom": -2.973, "structure_is_from": "the Materials Project"}], "energy_above_that_mixture_meV_per_atom": 131}, "structure": {"cell": {"a": 5.605, "b": 6.443, "c": 5.193}, "sites": [["Mg", "4a", 0.0857, 0.1283, 0], ["Ga", "4a", 0.0879, 0.6137, 0.007], ["O", "4a", 0.0744, 0.131, 0.6138], ["N", "4a", 0.0921, 0.6186, 0.6375]], "relaxed_in": "r²SCAN", "before_relaxation": {"source": "a calculated one from the Open Quantum Materials Database", "space_group": "Pca2_1", "cell": {"a": 5.601, "b": 6.451, "c": 5.191}, "sites": [["Mg", "4a", 0.0865, 0.1277, 0], ["Ga", "4a", 0.0886, 0.6139, 0.0067], ["O", "4a", 0.0747, 0.1294, 0.6146], ["N", "4a", 0.0905, 0.6199, 0.6364]]}}, "notes_on_the_results": {"notes": ["Through its 3 O and 1 N, Mg shares corners with 6 Mg (Mg–O–Mg 105 to 110°) and 6 Ga. Through its 1 O and 3 N, Ga shares corners with 6 Mg and 6 Ga (Ga–N–Ga 109 to 111°).", "No moments survive from a start with parallel spins.", "The band gap is indirect, from the zone-boundary point k = (0, 0.5, 0) to Γ. The least direct gap lies at Γ. Here k is in the reciprocal axes of the conventional cell."]}, "run_times": {"relaxation_and_ground_state": ["The learned potential PET-MAD, first guess at the structure, which DFT may not use (16 atoms): 12 s on 4 vCPUs (AMD EPYC).", "r²SCAN single point, 2 runs (16 atoms): 20 s (48 k-points, spin-polarised) and 24 s (200 k-points) on 4 vCPUs (AMD EPYC).", "r²SCAN relaxation (16 atoms, 48 k-points, 5 steps): 19 s on 4 vCPUs (AMD EPYC).", "r²SCAN single point with band energies (16 atoms, 48 k-points, bands at 93 k-points): 10 s on 16 vCPUs (AMD EPYC).", "r²SCAN single point with band energies (16 atoms, 48 k-points, bands at 15 k-points): 15 s on 4 vCPUs (AMD EPYC).", "Together these used 8.7 vCPU-minutes."]}}